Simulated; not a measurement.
{"molecule": "GeMe", "what": "The cross section and rate for the ionisation of methylgermanium by electrons, with its polarisability, in the gas", "formula": "CH3Ge", "ligands": {"Me": "methyl"}, "about": "Each species is calculated as one molecule in vacuum, in its lowest form found. Molecules are chosen to fill series, and some have never been made.", "series": ["The ions of MMe, in the gas", "The ions of GeX, in the gas", "The ions of GeHₙMe, in the gas", "The ions of GeMeₙ, in the gas", "The ions of GeMeFₙ, in the gas", "The ions of GeMeClₙ, in the gas", "The ions of GeMeBrₙ, in the gas", "The ions of GeMeIₙ, in the gas", "The ions of GeMe(NH2)ₙ, in the gas", "The ions of GeMe(OH)ₙ, in the gas", "The ions of GeMe(OMe)ₙ, in the gas"], "method": {"structure": "The lowest form found of the neutral, a doublet, from starts that the learned potential OrbMol-v2 proposed. It was relaxed in ωB97X-D3(BJ), in PySCF.", "cross_section": "The binary-encounter-Bethe (BEB) model of Kim and Rudd (Phys. Rev. A 50, 3954), a formula with no fitted constant, on the binding and kinetic energies of Hartree–Fock orbitals from PySCF 2.15.1. Those are in def2-TZVP. The level with the largest share (96%) of the orbital that ωB97X-D3(BJ)'s ion lacks is moved to ωB97M-V's vertical ionisation energy, as is any that lies above that, and the others keep Hartree–Fock's energies, which are often too deep. The rates depend strongly on those levels, so they're rougher than the peak. It's the total over all the ions that a collision gives, but leaves out excitation followed by autoionisation. Orbitals of like energies are listed together. Atoms beyond Ne have that basis uncontracted, and SBKJC core potentials, after Huo and Kim (Chem. Phys. Lett. 319, 576). Ionisation from those cores is left out.", "on_G₀W₀'s_levels": "The same sum, on ωB97X-D3(BJ)'s orbitals in that basis, with their binding energies from PySCF's G₀W₀ (density-fitted, by analytic continuation), and with no level moved. Each estimates a band of the photoelectron spectrum, without spin–orbit coupling, though beyond about 20 eV a real band often breaks up into satellites. Levels that DFT puts deeper than 40 eV only keep DFT's energies, and are marked so. A level's make-up is Löwdin's, in the free atoms' orbitals. Each spin has levels of its own, which only roughly stand for the ion's multiplets.", "dipole_and_polarisability": "ωB97M-V without its VV10 term, in PySCF, with all electrons in x2c-TZVPPall and diffuse functions. The polarisability is the electronic part alone, from the dipole in small static fields."}, "checks_against_measurements": ["On 13 measured peak cross sections of main-group molecules (etchants, CO2 and halides of Si, Ga, Ge and Sn), BEB on Hartree–Fock's levels is off by a mean of 1.54 Å² (20.6%), and it misses the limits that were set beforehand (20% in values, 50% in their differences, and 85% of those with the right sign). Its mean signed error is -9.8%, and its largest is 3.71 Å². Its differences between related molecules are 38% off, and 10 of the 11 that are clearly not zero have the right sign. On those 13, BEB on G₀W₀'s levels is off by 22.7%, and misses the limits too. On 7 more (alcohols, oxides of nitrogen and C2H2), which are too few to judge, the two are off by 12.5% and 20.6%, or 16.1% and 19.5% with a rough value for SiMe4.", "The rates, and the cross sections away from the peak, aren't checked.", "On 240 measured photoelectron bands up to 20 eV, of 50 small closed-shell molecules with no metal (matched in order), G₀W₀ is off by a mean of 0.24 eV (1.6%) and at most 1.0 eV, which passes the limit of 3% that was set beforehand. On 58 measured first bands of closed shells, many with heavy atoms, G₀W₀ is off by a mean of 0.15 eV (1.3%) and at most 0.5 eV, which passes the limit of 3% that was set beforehand. Radicals' aren't checked.", "On 16 measured polarisabilities (of hydrides, halides, three metallocenes and OsO4), ωB97M-V is off by a mean of 0.31 Å³ (3.6%), which passes the limit of 6% that was set beforehand, as do its trends. It had no case like this one, so this counts as unchecked."], "vertical_ionisation_energy_eV": {"ωB97M-V": 6.97, "PBE0-D3(BJ)": 7.08, "r²SCAN-D4": 7.19, "B2GP-PLYP-D3(BJ)": 7.02, "CCSD(T)": 7.08}, "Hartree–Fock_orbitals_[binding_eV,kinetic_eV,electrons]": [[7.2, 11.3, 1, "moved to the ionisation energy"], [9.3, 18.8, 1], [9.8, 20.5, 1], [14.9, 24.7, 3], [15.2, 24.9, 1], [15.6, 15.8, 1], [17.1, 13.5, 1], [25.5, 31.2, 2], [305.0, 435.9, 2]], "BEB_cross_section_Å²": {"8 eV": 0.289, "10 eV": 0.905, "12 eV": 1.71, "15 eV": 2.66, "20 eV": 4.39, "30 eV": 6.39, "50 eV": 7.5, "70 eV": 7.38, "100 eV": 6.77, "200 eV": 4.96, "500 eV": 2.74, "1000 eV": 1.62}, "its_peak": {"eV": 55, "Å²": 7.52}, "BEB_rate_coefficient_for_Maxwellian_electrons_m³_per_s": {"kT = 2 eV": {"value": 1e-15, "with_the_methods'_highest_and_lowest_ionisation_energies": [8.8e-16, 1e-15]}, "kT = 3 eV": {"value": 4.7e-15, "with_the_methods'_highest_and_lowest_ionisation_energies": [4.4e-15, 4.7e-15]}, "kT = 5 eV": {"value": 2e-14, "with_the_methods'_highest_and_lowest_ionisation_energies": [1.9e-14, 2e-14]}, "kT = 10 eV": {"value": 7.3e-14, "with_the_methods'_highest_and_lowest_ionisation_energies": [7.1e-14, 7.3e-14]}}, "on_G₀W₀'s_levels": {"G₀W₀_levels_[binding_eV,kinetic_eV,electrons,make-up]": [[7.1, 11.6, 1, "96% Ge 4p"], [9.4, 20.7, 1, "37% Ge 4p, 32% C 2p"], [9.8, 21.5, 1, "37% C 2p, 37% Ge 4p"], [14.2, 25.3, 4, "58% C 2p, 36% H 1s"], [15.0, 14.4, 1, "60% Ge 4s, 34% C 2p"], [15.8, 13.8, 1, "65% Ge 4s, 29% C 2p"], [22.4, 31.6, 2, "50% C 2s, 37% H 1s"], [279.1, 435.5, 2, "99% C 1s", "DFT's"]], "BEB_cross_section_Å²": {"8 eV": 0.255, "10 eV": 0.849, "12 eV": 1.63, "15 eV": 2.66, "20 eV": 4.52, "30 eV": 6.67, "50 eV": 7.83, "70 eV": 7.71, "100 eV": 7.07, "200 eV": 5.17, "500 eV": 2.85, "1000 eV": 1.69}, "its_peak": {"eV": 55, "Å²": 7.86}, "BEB_rate_coefficient_for_Maxwellian_electrons_m³_per_s": {"kT = 2 eV": 9.5e-16, "kT = 3 eV": 4.6e-15, "kT = 5 eV": 2e-14, "kT = 10 eV": 7.5e-14}, "agreement": "Its first level, at 7.05 eV, is 2% above ωB97M-V's vertical ionisation energy without its spin–orbit shift. Its peak is 4% above that on Hartree–Fock's levels, and its rate at kT = 3 eV is 3% below theirs."}, "in_ωB97M-V": {"dipole_moment_D": 0.69, "mean_polarisability_Å³": 8.02}, "atoms_in_ωB97X-D3(BJ)_Å": "Ge 0.000 0.000 0.000; C 1.811 -0.312 0.752; H 2.237 -1.129 0.152; H 1.797 -0.647 1.792; H 2.478 0.548 0.649", "run_times": ["ωB97X-D3(BJ) relaxations of a neutral species, with its vibrations, and its single points in four functionals and with spin–orbit coupling, and its ions at that structure, its Hartree–Fock orbitals and its dipole in small fields, in PySCF (5 atoms): 121 s on 4 vCPUs (Intel Xeon).", "ωB97X-D3(BJ) single points of a neutral and its cation, with the neutral's Hartree–Fock orbitals and G0W0 levels, in PySCF (5 atoms): 27 s on 4 vCPUs (Intel Xeon)."]}